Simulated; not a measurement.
{"formula": "Ba0.7Sr1.3CuO3", "space_group": "Immm", "property": "random alloy", "of": {"alloy": "(Ba1-xSrx)2CuO3", "x": 0.65}, "method": {"name": "r²SCAN on a special quasirandom cell of 60 atoms, at 0 K and without the entropy of mixing; the gap is HSE06's without spin–orbit coupling, from that cell's highest filled level to its lowest empty one", "program": "The DFT code, and icet 4.0 for the arrangement", "known_error": "In our tests on nine magnetic oxides of copper, HSE06's gap was always wider than the measured one, by 1.4 eV on average."}, "notes": ["The gap is that of one small arrangement, whose outermost levels may lie on a few atoms, so it can differ in a larger cell.", "Without a U, r²SCAN's gap in a compound with moments on an open d shell can be several times too narrow, or missing.", "r²SCAN can choose the wrong magnetic order for an end member, or give one to a crystal that really has none.", "The distances are means over each shared site's 7 nearest atoms.", "The formation energy is relative to bcc Ba, fcc Sr (ferromagnetic in r²SCAN, unlike the real metal; the moments lower it by about 8 meV per atom), fcc Cu and O₂ molecules.", "Our list of phases has no other structure of this formula, so none was compared."], "structure": {"cell": {"a": 3.618, "b": 3.985, "c": 12.799}, "sites": [[{"Ba": 0.35, "Sr": 0.65}, "4i", 0, 0, 0.3534], ["Cu", "2a", 0, 0, 0], ["O", "2d", 0.5, 0, 0.5], ["O", "4i", 0, 0, 0.1517]], "relaxed_in": "r²SCAN", "starting_structure": "one between the relaxed Ba2CuO3 and Sr2CuO3, both begun in the structure of Ba2CuO3, which is a calculated one from the Materials Project"}, "values": {"band_gap_eV": 2.91, "mixing_energy_meV_per_atom": 16.6, "interaction_parameter_eV_per_shared_site": 0.219, "formation_energy_eV_per_atom": -2.256, "net_spin_moment_μB_per_atom": 0.0, "mean_sizes_of_spin_moments_in_atomic_spheres_μB": {"Cu": 0.44}, "density_g_per_cm3": 5.79, "volume_Å3_per_atom": 15.38, "volume_above_vegards_law_percent": 0.3, "mean_nearest_neighbour_distances_Å": {"Ba–O": 2.71, "Sr–O": 2.62}}, "ground_state": {"method": "r²SCAN", "program": "dft", "energy_above_hull_meV_per_atom": 17}, "notes_on_the_results": {"notes": ["The cell's spins were started in the antiferromagnetic order that was found for Sr2CuO3. No other start was tried, so a lower state may exist, and a real alloy's spins may be disordered. The mixing energy is taken from each end member's own lowest state, which for Ba2CuO3 is antiferromagnetic.", "The structure is the supercell's average, in Ba2CuO3's symmetry, and the atoms lie up to 0.17 Å from its sites. A learned potential took the relaxation's first steps, and DFT finished it."]}, "run_times": {"this_property": ["r²SCAN single point, 18 runs: from 6 s (6 atoms, 432 k-points, light settings) to 41 s (12 atoms, 144 k-points, spin-polarised, light settings) on 4 vCPUs, summing to 4.2 min.", "r²SCAN single point, 10 runs (spin-polarised): from 6 s (12 atoms, 144 k-points, light settings) to 3.1 min (60 atoms, 48 k-points) on 16 vCPUs, summing to 5.0 min.", "r²SCAN relaxation, 4 runs (6 atoms): from 10 s (392 k-points, 5 steps) to 19 s (392 k-points, 4 steps) on 4 vCPUs, summing to 57 s.", "r²SCAN relaxation, 5 runs (spin-polarised): from 7 s (12 atoms, 90 k-points, 6 steps) to 3.5 min (60 atoms, 36 k-points, 4 steps) on 16 vCPUs, summing to 4.4 min.", "r²SCAN relaxation (12 atoms, 90 k-points, spin-polarised, 7 steps): 3.6 min on 16 vCPUs (Intel Xeon).", "r²SCAN single point, 2 runs (12 atoms, 200 k-points, spin-polarised): 56 to 86 s each on 16 vCPUs (Intel Xeon).", "r²SCAN single point with band energies, 8 runs (spin-polarised): from 9 s (12 atoms, 200 k-points, bands at 41 k-points) to 7.7 min (60 atoms, 48 k-points, bands at 84 k-points) on 16 vCPUs, summing to 22 min.", "The learned potential PET-MAD, first guess at the structure, which DFT may not use (6 atoms): 14 s on 4 vCPUs (Intel Xeon).", "The learned potential PET-OMat, relaxations of the shaken end members, with the choice of their supercell (60 atoms): 25 s on 4 vCPUs (Intel Xeon).", "icet and the learned potential PET-OMat, search for a special quasirandom structure, and its relaxation to start DFT from (60 atoms): 28 s on 4 vCPUs (Intel Xeon).", "HSE06 single point with band energies (60 atoms, 6 k-points, bands at 3 k-points, spin-polarised): 3.2 min on 32 vCPUs (AMD EPYC).", "Together these used 12 vCPU-hours.", "Its runs, timed or not, include those on its pure end members."]}}